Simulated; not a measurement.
{"formula": "MnTe2", "space_group": "Pa-3", "property": "phonon spectrum", "method": {"name": "harmonic phonons by finite displacements in r²SCAN+rVV10", "program": "The DFT code for the forces and phonopy 4.13 for the interpolation, with our own scripts for the force constants and sums", "known_error": "In our tests on crystals that r²SCAN makes magnetic metals, the highest optical frequency at Γ, without any longitudinal shift, was typically 4% from the measured one and at worst 19% (12 crystals), but it gave a stable ferromagnet (hcp Co) a large imaginary mode in two programs."}, "notes": ["The force constants are from frozen waves at 8 distinct wavevectors, on a superlattice that is at least 13 Å across.", "Its magnetic state has less symmetry than its space group, as has any distortion that comes with it, which can split modes, and where it makes two kinds of one named point, the softer is listed.", "The electrons are smeared by 0.15 eV, which weakens any anomaly that comes from the Fermi surface.", "The sums over the modes are given whether or not the crystal survives to each temperature, and leave out anharmonicity, thermal expansion, the electrons' part and the spins' part.", "The k-points can move a metal's low modes far: in our tests a denser mesh raised one by half in one metal, and made a large imaginary one real in another.", "An instability that the Fermi surface causes between the calculated wavevectors could be missed, as could a weak one to a uniform strain.", "The Debye temperature is that of a Debye spectrum with the same mean frequency, and can lie far from the usual one, which rests on the sound waves.", "The dispersion's lines are in the reciprocal axes of the conventional cell, and run from Γ up to the wave that doubles the primitive cell. A point with * is interpolated, which is least sure for the lowest branches, and can make a real mode imaginary. The moments make some equivalent directions unlike. Each line is only one of those, and its indices don't say which.", "The values leave out spin–orbit coupling.", "The remaining notes are on the crystal's structure and ground state.", "r²SCAN+rVV10 can give a metal moments that are too large, or that the real one lacks, and can choose the wrong order.", "r²SCAN's large moments on Mn made several metals' volumes over 5% too large in our tests."], "caution": "Some of these results are doubtful; see the notes after them.", "values": {"has_imaginary_modes": false, "highest_frequency_cm-1": 174, "optical_frequencies_at_gamma_cm-1": [57, 58, 60, 61, 62, 69, 77, 79, 80, 94, 97, 97, 104, 107, 107, 108, 110, 140, 140, 141, 143, 146, 151, 151, 153, 154, 155, 158, 158, 166, 172, 172, 174], "frequencies_at_zone_boundary_cm-1": {"X": [42, 42, 45, 45, 69, 69, 70, 70, 77, 77, 79, 79, 85, 85, 87, 87, 105, 105, 106, 106, 139, 139, 144, 144, 153, 153, 155, 155, 156, 156, 160, 160, 171, 171, 174, 174], "M": [58, 58, 58, 58, 65, 65, 65, 65, 73, 73, 73, 73, 91, 91, 91, 91, 97, 97, 97, 97, 143, 143, 143, 143, 156, 156, 156, 156, 158, 158, 158, 158, 172, 172, 172, 172], "R": [59, 59, 59, 59, 67, 67, 67, 67, 67, 67, 67, 67, 81, 81, 81, 81, 107, 107, 107, 107, 145, 145, 145, 145, 154, 154, 154, 154, 162, 162, 162, 162, 172, 172, 172, 172]}, "dispersion_cm-1": {"(ζ, 0, 0)": {"ζ = 0": [0, 0, 0, 57, 58, 60, 61, 62, 69, 77, 79, 80, 94, 97, 97, 104, 107, 107, 108, 110, 140, 140, 141, 143, 146, 151, 151, 153, 154, 155, 158, 158, 166, 172, 172, 174], "ζ = 1/4*": [23, 25, 43, 54, 58, 59, 64, 70, 70, 74, 77, 78, 92, 96, 98, 99, 105, 106, 106, 106, 140, 140, 142, 144, 150, 151, 154, 154, 154, 157, 158, 159, 168, 172, 172, 174], "ζ = 1/2": [42, 42, 45, 45, 69, 69, 70, 70, 77, 77, 79, 79, 85, 85, 87, 87, 105, 105, 106, 106, 139, 139, 144, 144, 153, 153, 155, 155, 156, 156, 160, 160, 171, 171, 174, 174]}, "(ζ, ζ, 0)": {"ζ = 0": [0, 0, 0, 57, 58, 60, 61, 62, 69, 77, 79, 80, 94, 97, 97, 104, 107, 107, 108, 110, 140, 140, 141, 143, 146, 151, 151, 153, 154, 155, 158, 158, 166, 172, 172, 174], "ζ = 1/4*": [34, 37, 56, 57, 59, 59, 65, 65, 73, 74, 76, 78, 91, 91, 95, 97, 101, 102, 105, 107, 141, 141, 142, 143, 150, 152, 154, 156, 156, 157, 160, 161, 169, 172, 172, 173], "ζ = 1/2": [59, 59, 59, 59, 65, 65, 65, 65, 73, 73, 73, 73, 90, 90, 90, 90, 98, 98, 98, 98, 143, 143, 143, 143, 155, 155, 155, 155, 160, 160, 160, 160, 172, 172, 172, 172]}, "(ζ, ζ, ζ)": {"ζ = 0": [0, 0, 0, 57, 58, 60, 61, 62, 69, 77, 79, 80, 94, 97, 97, 104, 107, 107, 108, 110, 140, 140, 141, 143, 146, 151, 151, 153, 154, 155, 158, 158, 166, 172, 172, 174], "ζ = 1/4*": [42, 42, 56, 57, 60, 65, 65, 69, 70, 75, 76, 76, 87, 88, 94, 95, 96, 102, 104, 108, 141, 142, 143, 144, 152, 153, 154, 156, 157, 158, 160, 161, 170, 172, 172, 173], "ζ = 1/2": [59, 59, 59, 59, 67, 67, 67, 67, 67, 67, 67, 67, 81, 81, 81, 81, 107, 107, 107, 107, 145, 145, 145, 145, 154, 154, 154, 154, 162, 162, 162, 162, 172, 172, 172, 172]}}, "density_of_states": {"bin_width_cm-1": 10, "percent_of_modes": [0, 0, 0, 1, 3, 7, 10, 10, 7, 8, 9, 0, 0, 0, 11, 18, 5, 10]}, "mean_frequency_cm-1": 112, "mean_frequency_by_element_cm-1": {"Mn": 132, "Te": 102}, "debye_temperature_of_the_mean_frequency_K": 215, "widest_gap_cm-1": 29, "branch_groups": [{"branches": 20, "range_cm-1": [0, 110], "kinetic_energy_percent": {"Te": 86, "Mn": 14}}, {"branches": 16, "range_cm-1": [139, 174], "kinetic_energy_percent": {"Mn": 57, "Te": 43}}], "zero_point_energy_meV_per_atom": 20.8, "vibrational_free_energy_meV_per_atom": {"50 K": 20, "100 K": 13, "200 K": -14, "298 K": -53, "600 K": -217, "1000 K": -494}, "vibrational_entropy_J_per_K_mol_atoms": {"50 K": 6.8, "100 K": 18.0, "200 K": 33.2, "298 K": 42.8, "600 K": 60.0, "1000 K": 72.7}, "isochoric_heat_capacity_J_per_K_mol_atoms": {"50 K": 11.9, "100 K": 19.9, "200 K": 23.5, "298 K": 24.3, "600 K": 24.8, "1000 K": 24.9}, "isochoric_specific_heat_at_298_K_J_per_g_K": 0.235, "mean_on_site_force_constant_N_per_m": {"Mn": 61, "Te": 92}, "rms_displacement_along_one_axis_at_298_K_Å": {"Mn": 0.115, "Te": 0.099}, "rms_displacement_along_one_axis_at_0_K_Å": {"Mn": 0.052, "Te": 0.04}}, "measured": ["The measured standard entropy is 48.34 J/(K·mol of atoms), at 298.15 K, by adiabatic calorimetry (Westrum and Grønvold, The Journal of Chemical Physics, 1970).", "A measured entropy includes any share of the spins and of the conduction electrons, and what expansion adds, which a value at a fixed volume leaves out.", "Measured: heat capacity 18.618 cal/(mol K) (298 K).", "Measured: highest zone-centre phonon 183 cm⁻¹ (single crystal, polarised Raman scattering).", "Measured: standard entropy 145 J/(mol K), or 48.33 J/(K·mol of atoms) (298 K).", "Measured: standard entropy 34.66 cal/(mol K) (298.15 K, from heat capacity)."], "structure": {"cell": {"a": 6.898}, "sites": [["Mn", "4a", 0, 0, 0], ["Te", "8c", 0.3837, 0.3837, 0.3837]], "relaxed_in": "r²SCAN+rVV10", "starting_structure": "a measured one from the Crystallography Open Database"}, "ground_state": {"method": "r²SCAN+rVV10", "program": "dft", "energy_above_hull_meV_per_atom": 0, "magnetic_order": "antiferromagnetic"}, "notes_on_the_results": {"notes": ["The zone's boundary is listed only where a wave doubles the cell. The softest mode there has 80% of its kinetic energy on Te and 20% on Mn, and moves the atoms mostly across the wavevector.", "It's calculated as a metal, without LO–TO splitting, so if the real crystal has a gap, the top of each band of modes may be too low.", "The forces are those of its calculated antiferromagnetic order at 0 K.", "The remaining notes are on the crystal's structure and ground state.", "In its magnetic order, a distortion strains the crystal by up to 0.3%, which is averaged out in the structure that is given.", "The ground state's bands, in r²SCAN+rVV10, touch or overlap only slightly, and that functional can close a real gap."]}, "run_times": {"this_property": ["r²SCAN+rVV10 single point, 49 runs (spin-polarised): from 28 s (12 atoms, 288 k-points) to 8.2 min (24 atoms, 144 k-points) on 16 vCPUs, summing to 3.5 h.", "phonopy, phonon spectrum and thermal properties from given force constants (12 atoms): 1 s on 4 vCPUs (AMD EPYC).", "phonopy, phonon density of states from given force constants (12 atoms): 1 s on 4 vCPUs (AMD EPYC).", "phonopy, phonon dispersion from given force constants (12 atoms): 2 s on 4 vCPUs (AMD EPYC).", "Together these used 55 vCPU-hours."]}}